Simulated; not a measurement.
{"formula": "CaMgPdAg", "space_group": "F-43m", "property": "Bader charges", "method": {"name": "r²SCAN, with Bader's analysis of the density", "program": "our DFT code", "known_error": "In our tests on over 100 crystals, our DFT code's and VASP's mean charges of an element differed by 0.01 e in the median, and by about 0.3 e at most, in perchlorates, where our DFT code's match a calculation with all the electrons."}, "notes": ["A Bader charge is not an oxidation state: in a salt it's usually smaller, and in an alloy it also counts how the atoms share the space.", "Our own script averages the atoms' charges, and gives any maximum of the density on a bond between two like atoms of a non-metal or metalloid to those atoms.", "Electrons between the atoms, as in an electride, count as an atom's unless the density has a maximum there."], "values": {"mean_charges_e": {"Ca": 1.34, "Mg": 1.47, "Pd": -1.63, "Ag": -1.18}, "mean_basin_volumes_Å3": {"Ca": 12.8, "Mg": 7.4, "Pd": 31.2, "Ag": 28.9}}, "structure": {"cell": {"a": 6.85}, "sites": [["Ca", "4a", 0, 0, 0], ["Mg", "4b", 0.5, 0.5, 0.5], ["Pd", "4c", 0.25, 0.25, 0.25], ["Ag", "4d", 0.75, 0.75, 0.75]], "relaxed_in": "r²SCAN", "starting_structure": "a calculated one from the Alexandria database"}, "ground_state": {"method": "r²SCAN", "program": "our DFT code", "energy_above_hull_meV_per_atom": 101, "magnetic_order": "none"}, "run_times": {"this_property": ["Our DFT code, r²SCAN single point with Bader charges (4 atoms, 14×14×14 k-mesh): 20 s on 4 vCPUs (Intel Xeon)."]}}